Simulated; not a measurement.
{"formula": "CsCrP2O7", "space_group": "P2_1/c", "property": "phonon spectrum", "method": {"name": "harmonic phonons by finite displacements in r²SCAN+U", "program": "The DFT code for the forces and phonopy 4.13 for the interpolation, with our own scripts for the force constants and sums", "known_error": "In our tests of r²SCAN on magnetic insulators, mostly with a U, the highest optical frequency at Γ, without any longitudinal shift, was typically 1% from the measured one and at worst 35% (17 crystals), and the entropy, which lacks the spins' part, up to 22% too low (4)."}, "notes": ["The force constants are from frozen waves at 8 distinct wavevectors, on a superlattice that is at least 15 Å across.", "The LO–TO splitting is from Born charges and ε∞ found by perturbation theory with PBEsol+U, on the crystal as relaxed in PBEsol+U, with a U of 2.8 eV on Cr, so the longitudinal modes and the highest frequency are less sure than the rest.", "The optical frequencies at Γ are without the shift of the longitudinal modes.", "The sums over the modes are given whether or not the crystal survives to each temperature, and leave out anharmonicity, thermal expansion and the spins' part.", "An instability between the calculated wavevectors could be missed, as could a weak one to a uniform strain.", "The Debye temperature is that of a Debye spectrum with the same mean frequency, and can lie far from the usual one, which rests on the sound waves.", "The dispersion's lines are in the reciprocal axes of the conventional cell, and run from Γ up to the wave that doubles the primitive cell. A point with * is interpolated, which is least sure for the lowest branches, and can make a real mode imaginary. At ζ = 0 the longitudinal modes have their shift for that direction. Only the lowest and the highest modes are listed, and … stands for the rest.", "Wavevectors q are in the reciprocal axes of the conventional cell.", "The remaining notes are on the crystal's structure and ground state.", "In our tests on oxides, the gap in r²SCAN with a U missed measured ones by 0.5 eV on average, and was about as often too wide as too narrow.", "r²SCAN+U can choose the wrong magnetic order, or give one to a crystal that really has none."], "structure": {"cell": {"a": 7.689, "b": 9.898, "c": 8.348, "beta": 104.98}, "sites": [["Cs", "4e", 0.197, 0.2049, 0.04], ["Cr", "4e", 0.2407, 0.6016, 0.2592], ["P", "4e", 0.1292, 0.5947, 0.8335], ["P", "4e", 0.4232, 0.6264, 0.6827], ["O", "4e", 0.0173, 0.0031, 0.7673], ["O", "4e", 0.0935, 0.738, 0.7652], ["O", "4e", 0.1548, 0.5846, 0.0172], ["O", "4e", 0.3151, 0.5459, 0.7964], ["O", "4e", 0.318, 0.6022, 0.5059], ["O", "4e", 0.3889, 0.0668, 0.7698], ["O", "4e", 0.434, 0.7255, 0.2361]], "relaxed_in": "r²SCAN+U (U = 1 eV on Cr)", "starting_structure": "a calculated one from the Materials Project"}, "values": {"has_imaginary_modes": false, "highest_frequency_cm-1": 1267, "optical_frequencies_at_gamma_cm-1": [44, 50, 51, 55, 64, 66, 73, 78, 81, 81, 84, 93, 104, 104, 108, 113, 118, 118, 125, 139, 146, 149, 163, 169, 175, 180, 180, 188, 189, 194, 197, 204, 209, 218, 223, 229, 238, 246, 250, 250, 253, 264, 272, 295, 302, 302, 308, 308, 312, 316, 320, 324, 324, 326, 326, 344, 346, 354, 357, 358, 364, 365, 376, 379, 382, 396, 401, 404, 411, 427, 430, 431, 432, 464, 464, 470, 472, 478, 480, 499, 504, 537, 540, 545, 546, 571, 575, 575, 582, 590, 592, 592, 597, 629, 634, 638, 638, 747, 752, 760, 763, 899, 900, 900, 902, 1021, 1022, 1024, 1028, 1053, 1055, 1056, 1069, 1070, 1071, 1071, 1072, 1090, 1099, 1119, 1126, 1137, 1148, 1153, 1159, 1173, 1228, 1235, 1257], "highest_longitudinal_frequency_at_gamma_cm-1": 1263, "frequencies_at_zone_boundary_cm-1": {"q = (1/2, 0, 0)": [41, 47, 51, 51, 61, 63, 68, 71, 73, 78, 87, 89, 94, 96, 96, 101, 120, 122, 126, 128, 133, 135, 146, 148, 158, 165, 168, 172, 177, 178, 186, 188, 188, 191, 195, 203, 216, 221, 231, 231, 232, 247, 254, 257, 258, 274, 276, 284, 291, 293, 299, 300, 306, 321, 323, 324, 330, 344, 346, 348, 350, 359, 360, 366, 383, 386, 387, 394, 395, 402, 405, 408, 426, 428, 433, 434, 462, 467, 468, 473, 486, 490, 492, 493, 538, 545, 552, 560, 576, 579, 581, 584, 593, 593, 595, 603, 629, 636, 640, 645, 747, 752, 754, 759, 903, 905, 915, 918, 1023, 1023, 1024, 1026, 1050, 1051, 1054, 1056, 1080, 1082, 1090, 1093, 1094, 1101, 1106, 1120, 1138, 1140, 1163, 1172, 1211, 1227, 1241, 1249], "q = (1/2, 1/2, 0)": [42, 42, 52, 52, 62, 62, 67, 67, 76, 76, 86, 86, 90, 90, 98, 98, 113, 113, 115, 115, 143, 143, 158, 158, 162, 162, 167, 167, 170, 170, 185, 185, 196, 196, 200, 200, 218, 218, 226, 226, 235, 235, 254, 254, 269, 269, 287, 287, 302, 302, 308, 308, 316, 316, 332, 332, 338, 338, 343, 343, 353, 353, 362, 362, 372, 372, 381, 381, 397, 397, 405, 405, 428, 428, 433, 433, 466, 466, 472, 472, 488, 488, 493, 493, 544, 544, 548, 548, 574, 574, 586, 586, 591, 591, 600, 600, 632, 632, 644, 644, 749, 749, 757, 757, 906, 906, 910, 910, 1024, 1024, 1025, 1025, 1055, 1055, 1060, 1060, 1080, 1080, 1082, 1082, 1098, 1098, 1116, 1116, 1139, 1139, 1169, 1169, 1210, 1210, 1251, 1251], "q = (0, 1/2, 0)": [42, 42, 46, 46, 58, 58, 62, 62, 73, 73, 79, 79, 89, 89, 94, 94, 113, 113, 118, 118, 126, 126, 146, 146, 160, 160, 164, 164, 180, 180, 185, 185, 197, 197, 206, 206, 210, 210, 231, 231, 235, 235, 252, 252, 270, 270, 286, 286, 300, 300, 319, 319, 324, 324, 334, 334, 339, 339, 342, 342, 350, 350, 361, 361, 372, 372, 380, 380, 407, 407, 418, 418, 427, 427, 444, 444, 468, 468, 470, 470, 476, 476, 501, 501, 539, 539, 547, 547, 575, 575, 580, 580, 591, 591, 595, 595, 633, 633, 636, 636, 756, 756, 758, 758, 900, 900, 901, 901, 1022, 1022, 1026, 1026, 1054, 1054, 1069, 1069, 1074, 1074, 1079, 1079, 1104, 1104, 1134, 1134, 1150, 1150, 1162, 1162, 1199, 1199, 1253, 1253], "q = (0, 0, 1/2)": [44, 44, 46, 46, 58, 58, 69, 69, 80, 80, 84, 84, 92, 92, 102, 102, 110, 110, 112, 112, 126, 126, 142, 142, 150, 150, 165, 165, 177, 177, 192, 192, 198, 198, 206, 206, 222, 222, 235, 235, 244, 244, 249, 249, 264, 264, 284, 284, 303, 303, 307, 307, 320, 320, 322, 322, 340, 340, 348, 348, 363, 363, 370, 370, 376, 376, 384, 384, 400, 400, 403, 403, 434, 434, 436, 436, 466, 466, 470, 470, 489, 489, 492, 492, 535, 535, 543, 543, 582, 582, 585, 585, 594, 594, 597, 597, 627, 627, 634, 634, 748, 748, 763, 763, 904, 904, 907, 907, 1020, 1020, 1026, 1026, 1055, 1055, 1064, 1064, 1071, 1071, 1073, 1073, 1096, 1096, 1120, 1120, 1140, 1140, 1160, 1160, 1236, 1236, 1265, 1265], "q = (0, 1/2, 1/2)": [46, 46, 47, 47, 66, 66, 68, 68, 84, 84, 86, 86, 102, 102, 106, 106, 115, 115, 125, 125, 138, 138, 141, 141, 152, 152, 159, 159, 178, 178, 181, 181, 194, 194, 195, 195, 215, 215, 234, 234, 239, 239, 249, 249, 271, 271, 272, 272, 304, 304, 305, 305, 324, 324, 334, 334, 337, 337, 344, 344, 363, 363, 365, 365, 380, 380, 382, 382, 397, 397, 415, 415, 434, 434, 441, 441, 468, 468, 469, 469, 490, 490, 491, 491, 540, 540, 540, 540, 582, 582, 585, 585, 593, 593, 596, 596, 629, 629, 631, 631, 752, 752, 760, 760, 904, 904, 905, 905, 1022, 1022, 1024, 1024, 1060, 1060, 1064, 1064, 1072, 1072, 1077, 1077, 1102, 1102, 1113, 1113, 1139, 1139, 1160, 1160, 1239, 1239, 1256, 1256], "q = (1/2, 0, 1/2)": [47, 47, 51, 51, 54, 54, 69, 69, 72, 72, 87, 87, 107, 107, 116, 116, 127, 127, 135, 135, 142, 142, 152, 152, 159, 159, 163, 163, 172, 172, 178, 178, 192, 192, 204, 204, 224, 224, 230, 230, 243, 243, 248, 248, 266, 266, 273, 273, 289, 289, 299, 299, 307, 307, 314, 314, 340, 340, 345, 345, 363, 363, 372, 372, 388, 388, 392, 392, 402, 402, 411, 411, 431, 431, 435, 435, 466, 466, 468, 468, 473, 473, 500, 500, 537, 537, 555, 555, 582, 582, 588, 588, 594, 594, 600, 600, 628, 628, 637, 637, 749, 749, 758, 758, 900, 900, 930, 930, 1020, 1020, 1026, 1026, 1051, 1051, 1055, 1055, 1082, 1082, 1090, 1090, 1097, 1097, 1121, 1121, 1143, 1143, 1154, 1154, 1208, 1208, 1260, 1260], "q = (1/2, 1/2, 1/2)": [48, 48, 50, 50, 69, 69, 69, 69, 72, 72, 80, 80, 106, 106, 108, 108, 122, 122, 129, 129, 143, 143, 144, 144, 156, 156, 164, 164, 175, 175, 179, 179, 200, 200, 206, 206, 225, 225, 227, 227, 243, 243, 244, 244, 270, 270, 274, 274, 298, 298, 298, 298, 312, 312, 330, 330, 341, 341, 343, 343, 364, 364, 368, 368, 372, 372, 387, 387, 399, 399, 410, 410, 431, 431, 435, 435, 468, 468, 469, 469, 475, 475, 499, 499, 544, 544, 545, 545, 578, 578, 592, 592, 595, 595, 597, 597, 628, 628, 638, 638, 750, 750, 756, 756, 900, 900, 925, 925, 1020, 1020, 1026, 1026, 1058, 1058, 1059, 1059, 1077, 1077, 1084, 1084, 1099, 1099, 1122, 1122, 1146, 1146, 1151, 1151, 1208, 1208, 1259, 1259]}, "dispersion_cm-1": {"(ζ, 0, 0)": {"ζ = 0": [0, 0, 0, 44, 50, 52, 55, 64, 66, 73, 78, 81, 83, 83, 93, 104, 104, 108, "…", 1173, 1198, 1228, 1239, 1257], "ζ = 1/4*": [35, 41, 45, 52, 54, 58, 61, 68, 69, 70, 82, 82, 86, 88, 95, "…", 1161, 1172, 1204, 1234, 1234, 1255], "ζ = 1/2": [41, 47, 51, 51, 61, 63, 68, 71, 73, 78, 87, 89, 94, 96, 96, "…", 1172, 1211, 1227, 1241, 1249]}, "(0, ζ, 0)": {"ζ = 0": [0, 0, 0, 44, 50, 51, 57, 64, 66, 73, 78, 81, 83, 85, 94, 104, 104, "…", 1165, 1173, 1228, 1235, 1259], "ζ = 1/4*": [25, 33, 42, 44, 51, 53, 59, 67, 68, 73, 74, 82, 86, 89, 95, "…", 1164, 1182, 1216, 1244, 1257], "ζ = 1/2": [42, 42, 46, 46, 58, 58, 62, 62, 73, 73, 79, 79, 89, 89, 95, 95, 113, 113, 118, 118, 126, 126, 146, 146, 160, 160, 164, 164, 180, 180, "…", 1134, 1134, 1150, 1150, 1162, 1162, 1199, 1199, 1253, 1253]}, "(0, 0, ζ)": {"ζ = 0": [0, 0, 0, 44, 50, 52, 55, 64, 66, 73, 78, 81, 82, 83, 93, 104, 104, "…", 1173, 1228, 1228, 1257, 1263], "ζ = 1/4*": [31, 32, 43, 45, 51, 55, 64, 64, 71, 71, 80, 82, 85, 90, 100, "…", 1158, 1167, 1232, 1232, 1261, 1264], "ζ = 1/2": [44, 44, 46, 46, 58, 58, 69, 69, 80, 80, 84, 84, 92, 92, 102, 102, 110, 110, 112, 112, 126, 126, 142, 142, 150, 150, 165, 165, 177, 177, "…", 1120, 1120, 1140, 1140, 1160, 1160, 1236, 1236, 1265, 1265]}}, "density_of_states": {"bin_width_cm-1": 100, "percent_of_modes": [11, 15, 12, 15, 11, 9, 3, 3, 0, 3, 10, 5, 3]}, "mean_frequency_cm-1": 485, "mean_frequency_by_element_cm-1": {"Cs": 73, "Cr": 312, "P": 646, "O": 523}, "debye_temperature_of_the_mean_frequency_K": 931, "widest_gap_cm-1": 135, "branch_groups": [{"branches": 72, "range_cm-1": [0, 418], "kinetic_energy_percent": {"O": 59, "Cs": 17, "Cr": 14, "P": 10}}, {"branches": 4, "range_cm-1": [426, 452], "kinetic_energy_percent": {"O": 80, "P": 11}}, {"branches": 8, "range_cm-1": [462, 504], "kinetic_energy_percent": {"O": 71, "P": 24}}, {"branches": 4, "range_cm-1": [533, 563], "kinetic_energy_percent": {"O": 60, "P": 34}}, {"branches": 8, "range_cm-1": [571, 603], "kinetic_energy_percent": {"O": 71, "P": 24}}, {"branches": 4, "range_cm-1": [621, 645], "kinetic_energy_percent": {"O": 72, "P": 23}}, {"branches": 4, "range_cm-1": [747, 764], "kinetic_energy_percent": {"O": 50, "P": 49}}, {"branches": 4, "range_cm-1": [899, 951], "kinetic_energy_percent": {"O": 78, "P": 22}}, {"branches": 4, "range_cm-1": [1019, 1028], "kinetic_energy_percent": {"O": 92}}, {"branches": 20, "range_cm-1": [1049, 1267], "kinetic_energy_percent": {"O": 66, "P": 34}}], "zero_point_energy_meV_per_atom": 90.2, "vibrational_free_energy_meV_per_atom": {"50 K": 90, "100 K": 88, "200 K": 79, "298 K": 64, "600 K": -14, "1000 K": -169}, "vibrational_entropy_J_per_K_mol_atoms": {"50 K": 1.8, "100 K": 5.2, "200 K": 12.0, "298 K": 17.8, "600 K": 31.2, "1000 K": 42.8}, "isochoric_heat_capacity_J_per_K_mol_atoms": {"50 K": 3.2, "100 K": 7.0, "200 K": 12.8, "298 K": 16.4, "600 K": 21.5, "1000 K": 23.5}, "isochoric_specific_heat_at_298_K_J_per_g_K": 0.503, "mean_on_site_force_constant_N_per_m": {"Cs": 51, "Cr": 353, "P": 1013, "O": 370}, "rms_displacement_along_one_axis_at_298_K_Å": {"Cs": 0.12, "Cr": 0.063, "P": 0.067, "O": 0.096}, "rms_displacement_along_one_axis_at_0_K_Å": {"Cs": 0.044, "Cr": 0.037, "P": 0.039, "O": 0.059}, "rms_displacement_by_axis_at_298_K_Å": {"Cs": {"a": 0.12, "b": 0.128, "c": 0.123}, "Cr": {"a": 0.065, "b": 0.06, "c": 0.065}, "P": {"a": 0.067, "b": 0.068, "c": 0.065}, "O": {"a": 0.095, "b": 0.095, "c": 0.097}}}, "ground_state": {"method": "r²SCAN+U", "program": "dft", "energy_above_hull_meV_per_atom": 0, "magnetic_order": "antiferromagnetic"}, "notes_on_the_results": {"notes": ["The zone's boundary is listed only where a wave doubles the cell. The softest mode there has 95% of its kinetic energy on Cs. Cs moves furthest.", "The forces are those of its calculated antiferromagnetic order at 0 K."]}, "run_times": {"this_property": ["r²SCAN+U single point, 300 runs (spin-polarised): from 24 s (44 atoms, 32 k-points) to 4.8 min (88 atoms, 16 k-points) on 16 vCPUs, summing to 11 h.", "PBEsol+U single point, 2 runs (44 atoms, spin-polarised): 24 s (16 k-points) and 40 s (72 k-points) on 16 vCPUs.", "PBEsol+U relaxation (44 atoms, 16 k-points, spin-polarised, 6 steps): 50 s on 16 vCPUs (Intel Xeon).", "PBEsol+U single point with band energies, 3 runs (44 atoms, 72 k-points, spin-polarised): from 1.7 min (bands at 43 k-points) to 3.2 min (bands at 69 k-points) on 16 vCPUs (Intel Xeon), summing to 7.0 min.", "PBEsol+U DFPT permittivity and Born charges with their ground state (44 atoms, 36 k-points, further k-points of its own for the field's response, spin-polarised): 3.5 min on 16 vCPUs (Intel Xeon).", "phonopy, phonon spectrum and thermal properties from given force constants (44 atoms): 13 s on 4 vCPUs (AMD EPYC).", "phonopy, phonon density of states from given force constants (44 atoms): 4 s on 4 vCPUs (AMD EPYC).", "phonopy, phonon dispersion from given force constants (44 atoms): 2 s on 4 vCPUs (AMD EPYC).", "Together these used 183 vCPU-hours."]}}